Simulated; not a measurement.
{"formula": "HoNiO3", "space_group": "Pnma", "property": "electric field gradients and quadrupole couplings", "method": {"name": "r²SCAN+U (U = 2.4 eV on Ni)", "program": "our DFT code", "known_error": "In our tests on 74 crystals, none a known magnet or with a U, 83 quadrupole couplings lay typically 10% from the measured ones, but small ones can be far off, and in four salts with nearly degenerate d orbitals Fe's Mössbauer splittings were mostly 1.6 to 3 times too large."}, "notes": ["The gradients are for atoms at rest. Vzz is the tensor's principal value of largest size. A coupling is the size of eQVzz/h, for the isotope's tabulated quadrupole moment Q (Stone, IAEA, INDC(NDS)-0833, 2021). A site's number counts its element's sites in the structure's order.", "The gradient at Ni is less sure than the known error says. In our repeats of gradients over 0.3 × 10²¹ V/m² that passed our other checks, our DFT code's and VASP's sizes differed by over a quarter at 17 of 48 sites of Ni and 12 of 44 of Ir, against 4% of all others.", "The gradients are those of the magnetic state, whose order, uneven filling of the orbitals or slight distortion can give a site a gradient or an asymmetry that the structure's symmetry forbids. Where it makes a site's atoms differ, the largest is given. An NQR line leaves out the hyperfine field of that order, which would split it.", "In our tests on five metals of lanthanides with 4f in the core, each relaxed in both codes, our DFT code's and VASP's gradients at atoms other than the lanthanide and Pt differed by up to a quarter, and small ones and their asymmetries by more.", "Any hyperfine field from the 4f moments of Ho is left out.", "The remaining notes are on the crystal's structure and ground state.", "Ho is calculated as trivalent, with its 4f electrons held in the core, so their moment and levels are left out. Its PAW file is pslibrary's, regenerated with an added f projector that was set by agreement with VASP.", "r²SCAN+U can choose the wrong magnetic order, or give one to a crystal that really has none."], "caution": "Some of these results are doubtful; see the notes after them.", "values": {"sites": {"Ho": {"Vzz_1e21_V_per_m2": null}, "Ni": {"Vzz_1e21_V_per_m2": -0.97, "asymmetry": 0.48, "isotope": "61Ni", "quadrupole_coupling_size_MHz": 3.8, "highest_NQR_line_MHz": 1.97}, "O1": {"Vzz_1e21_V_per_m2": 11.4, "asymmetry": 0.27, "Vzz_axis": "along b", "isotope": "17O", "quadrupole_coupling_size_MHz": 7.06, "highest_NQR_line_MHz": 2.09}, "O2": {"Vzz_1e21_V_per_m2": 11.3, "asymmetry": 0.04, "Vzz_axis": "at 15° to its shortest bond (to Ni)", "isotope": "17O", "quadrupole_coupling_size_MHz": 7.01, "highest_NQR_line_MHz": 2.1}}}, "structure": {"cell": {"a": 5.532, "b": 7.362, "c": 5.141}, "sites": [["Ho", "4c", 0.0777, 0.25, 0.4788], ["Ni", "4a", 0, 0, 0], ["O", "4c", 0.4704, 0.25, 0.6036], ["O", "8d", 0.1935, 0.5515, 0.6948]], "relaxed_in": "r²SCAN+U (U = 2.4 eV on Ni)", "starting_structure": "a calculated one from the Materials Project"}, "ground_state": {"method": "r²SCAN+U", "program": "our DFT code", "energy_above_hull_meV_per_atom": 0, "magnetic_order_without_4f_moments": "ferromagnetic"}, "notes_on_the_results": {"notes": ["In 10²¹ V/m², Vzz comes out as −13.1 (asymmetry 0.10) at Ho. That isn't given as a value, since the 4f electrons are frozen as a round shell, which leaves out their own gradient.", "By Löwdin's projections, O1's p orbital along the axis of Vzz holds 1.51 electrons, and the two across it 1.75 each on average; O2's p orbital along the axis of Vzz holds 1.52 electrons, and the two across it 1.75 each on average. These counts move charge from anions to cations, so they compare only between sites with like neighbours, and to about 0.03 electron. In our tests such counts followed large changes of a gradient, but not always those of about 10%.", "At Ni, a coarser mesh of k-points may change the gradient by up to a quarter, or by 0.04 × 10²¹ V/m² where it is small.", "The remaining notes are on the crystal's structure and ground state.", "The electrons with a U may settle in several states, and this is the lowest that a search found in this cell.", "The crystal comes out as a metal with its U, which suits insulators: a U favours moments, and an order of charges or orbitals that would open a gap can be missed."]}, "run_times": {"this_property": ["Our DFT code, r²SCAN+U single point with electric field gradients, 2 runs (20 atoms, spin-polarised): 49 s (420 k-points) and 86 s (864 k-points) on 16 vCPUs (AMD EPYC).", "Our DFT code, r²SCAN+U single point (20 atoms, 420 k-points, spin-polarised): 59 s on 16 vCPUs (AMD EPYC).", "Together these used 52 vCPU-minutes."]}}